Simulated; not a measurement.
{"material": "amorphous SiO₂/largely crystalline HfO₂ with an oxide layer of 75% Sc and 25% Al", "family": "dipole layers between amorphous silica and largely crystalline hafnia", "design": {"dopant": "Sc", "codopant": "Al", "share": 25}, "added_cations_1e14_per_cm2": {"Al": 1.81, "Sc": 5.44}, "method": "Learned potentials made this structure. NEP89 quenched the two films, and PET-MAD relaxed them, and then, with every mass set to 25 u, melted the middle of the stack at 5000 K, held it at 3200 K for 4.5 ps, cooled it to 1400 K in 9 ps and then to 100 K, and relaxed it. r²SCAN at 500 eV (PAW, Γ point, dipole correction) then relaxed it for up to 12 steps, towards 0.12 eV/Å. Atoms tagged 0 stayed where the potentials put them, and those tagged 2 moved as one body. The undoped stacks' and crystalline oxides' values were calculated beforehand in the DFT code, with the same PAW files. A threshold shift is the vacuum step of a blank, which is the same stack with a layer of HfO₂, less this stack's.", "check_against_measurements": "This method missed its check: for six elements, differences between mean shifts were 0.32 V off, where 0.25 was allowed and predicting no change gives 0.44. That supports a large change's direction, and not its size. The other quantities are unchecked. Measured with Al alone, in other stacks: +40 mV for each 10¹⁴/cm² (Suarez-Segovia et al., IEEE Electron Device Letters), and +0.12 V for 0.56 nm of its oxide (Zheng et al., IEEE Transactions on Electron Devices, 2022). Measured with Sc alone, in other stacks: −0.05 V for a whole film of its oxide, with fixed charge taken out (Adachi et al., ECS Transactions 11(4), 157, 2007).", "limits": "There is no silicon channel, gate metal or fixed charge, and the layer was put at the interface by hand. The potentials have no explicit long-range electrostatics. PET-MAD's energies favour large dipoles more than r²SCAN's do, so it probably exaggerates differences between layers. The slab's free faces can set its gap. The melt's height is fixed by an assumed volume for each oxide, which the added thickness mostly repeats.", "note": "This is one small glass. Its step scatters from glass to glass by 0.6 to 1.2 V, depending on the layer, so only the mean of many is a prediction. A state's shares are as the DFT code divides it among the atoms, and another division would give other shares.", "zero_of_the_shifts": "The blank only adds HfO₂ to HfO₂, which should shift nothing, yet its vacuum step lies 0.26 ± 0.05 V from that of the stack with no layer, for an unknown cause. So the zero of these shifts is unsure by about that much, and those from the blank were mostly more negative than the measured ones. This layer's mean shift is negative from the blank and positive from the stack with no layer, so the calculation doesn't show which way it moves a threshold.", "threshold_shift_of_all_cells_V": {"mean": -0.063, "standard_error": 0.067, "cells": 127, "mean_from_the_stack_with_no_layer": 0.198}, "r2SCAN": {"vacuum_step_hafnia_less_silica_eV": -1.839, "slab_gap_eV": 4.265, "highest_filled_state_shares": {"O": 0.93, "Si": 0.01, "Hf": 0.03, "Sc": 0.02, "Al": 0.01}, "lowest_empty_state_shares": {"O": 0.31, "Si": 0.01, "Hf": 0.27, "Sc": 0.41, "Al": 0.0}, "threshold_shift_V": 0.544, "largest_force_left_eV_per_angstrom": 0.182, "dopants": {"Al": {"effective_coordination_number": 4.86, "oxygen_bond_angstrom": 1.847, "share_of_its_oxygens_on_Si": 0.56, "share_of_its_oxygens_on_Hf": 0.33}, "Sc": {"effective_coordination_number": 4.64, "oxygen_bond_angstrom": 2.088, "share_of_its_oxygens_on_Si": 0.52, "share_of_its_oxygens_on_Hf": 0.48}}, "Si_O_Si_bridges": 40, "oxygens_on_one_Si": 16, "O_O_bonds": 0}, "structure_from_the_learned_potentials": {"cell_angstrom": [10.5, 10.5, 29.0], "elements": "O O Si O O O O Si O O O Si O O O Si O Si Si O O O O O O O Si O Si Si O O O Si O O Si O Si O Si O O O O Si O O Si O Si O O O O Si O O Si O O Si Si O O Si Si O Si Si O O O O Hf O O O O O O O O O Hf Hf O Hf Hf O O Hf O Hf O O O Hf O Hf Hf O O O O O O Hf Hf O O O Hf Hf O O Hf O Hf O O Hf O O O Hf O O O O Hf Hf O Hf O O O Hf O O O O Hf Hf Sc O O O Sc O Sc Sc O Al O Sc Al O O O Sc O O O", "tags": "10001001100001100100101100100110101011111001100111110011100001001111001122121112221222121112211211212121222122111212121122221221111222112111212111111111111111111111", "positions_angstrom": [[6.291, 9.136, 10.078], [10.329, 9.98, 5.631], [3.38, 1.358, 6.334], [6.757, 5.049, 8.528], [0.93, 9.354, 10.062], [6.169, 8.656, 5.831], [4.841, 9.188, 8.013], [3.368, 9.053, 13.633], [3.442, 6.25, 15.937], [3.032, 5.545, 5.406], [8.821, 7.913, 5.707], [7.364, 7.682, 6.374], [7.902, 3.769, 6.559], [7.871, 7.047, 10.258], [2.656, 2.264, 10.425], [0.332, 0.782, 6.45], [10.494, 8.426, 7.739], [3.942, 2.09, 9.408], [10.331, 9.633, 8.829], [9.469, 2.91, 8.555], [9.33, 1.931, 13.66], [4.723, 3.605, 9.155], [1.527, 5.165, 17.545], [4.785, 0.76, 9.903], [10.488, 4.592, 6.851], [1.016, 7.548, 5.44], [10.027, 3.829, 9.802], [3.54, 8.05, 6.068], [9.413, 3.357, 6.995], [1.867, 6.253, 16.341], [6.263, 5.118, 10.954], [0.295, 0.471, 8.053], [0.194, 3.082, 11.036], [10.304, 8.426, 6.109], [3.15, 3.614, 15.98], [1.853, 0.997, 6.014], [2.154, 8.744, 10.987], [3.678, 5.271, 11.007], [1.586, 2.509, 11.649], [4.607, 2.176, 17.84], [0.242, 1.074, 13.799], [9.912, 2.078, 6.127], [6.963, 6.157, 6.071], [6.887, 3.206, 13.599], [0.752, 4.778, 9.299], [3.625, 4.202, 6.172], [1.872, 6.428, 7.572], [2.597, 9.626, 12.345], [7.613, 8.432, 9.462], [3.559, 8.855, 10.155], [4.897, 4.301, 10.674], [10.188, 10.061, 14.16], [3.558, 1.579, 7.941], [3.666, 2.724, 5.483], [4.996, 3.069, 11.772], [4.832, 9.658, 9.56], [3.919, 7.506, 13.489], [4.324, 0.111, 5.867], [2.386, 6.914, 6.088], [5.187, 4.408, 6.54], [7.48, 7.823, 7.974], [7.443, 5.509, 9.947], [4.714, 9.126, 6.412], [2.556, 3.998, 7.396], [1.83, 7.293, 11.633], [8.036, 2.454, 14.476], [5.265, 3.202, 13.367], [1.004, 1.166, 12.354], [6.7, 4.818, 6.917], [1.29, 4.928, 7.807], [8.766, 4.669, 10.309], [8.837, 9.522, 9.468], [6.38, 5.746, 23.53], [1.13, 8.5, 21.769], [2.887, 3.38, 18.057], [1.122, 5.772, 21.578], [9.942, 4.728, 19.949], [1.036, 2.526, 17.93], [7.758, 6.87, 17.631], [4.634, 8.502, 21.757], [4.632, 0.527, 21.572], [6.38, 0.496, 23.525], [4.682, 7.607, 17.808], [2.877, 5.748, 23.523], [9.882, 9.62, 22.067], [8.128, 1.783, 23.162], [6.281, 1.875, 19.839], [8.129, 7.032, 23.159], [0.979, 1.004, 19.474], [2.831, 1.876, 19.594], [7.629, 1.833, 17.775], [4.63, 1.785, 23.156], [4.628, 3.251, 21.767], [4.578, 0.786, 19.428], [4.55, 4.79, 17.994], [9.88, 8.185, 23.594], [2.788, 7.155, 19.511], [7.993, 0.693, 19.466], [6.378, 8.187, 23.581], [4.627, 6.128, 19.465], [4.63, 7.037, 23.151], [6.006, 6.227, 15.445], [6.378, 2.937, 23.59], [6.428, 9.189, 16.139], [1.126, 3.248, 21.766], [9.877, 5.743, 23.53], [8.136, 8.497, 21.769], [10.111, 8.786, 18.131], [9.875, 4.367, 22.059], [9.876, 2.935, 23.587], [8.185, 4.359, 17.986], [6.395, 4.626, 19.888], [8.166, 5.844, 19.412], [2.876, 4.368, 22.059], [9.893, 9.928, 19.925], [2.883, 8.187, 23.58], [2.978, 8.792, 18.235], [9.883, 0.495, 23.538], [9.528, 2.635, 17.381], [2.768, 4.571, 19.872], [2.877, 2.936, 23.586], [2.883, 9.62, 22.055], [8.135, 0.521, 21.581], [4.631, 5.772, 21.574], [8.246, 9.685, 18.008], [1.128, 1.784, 23.158], [2.884, 0.496, 23.523], [1.355, 1.704, 14.81], [6.409, 7.119, 19.718], [6.306, 9.819, 19.767], [6.268, 3.301, 18.288], [6.38, 4.368, 22.061], [8.126, 3.244, 21.767], [1.127, 7.034, 23.158], [9.643, 1.913, 19.39], [1.247, 10.013, 18.106], [8.127, 5.771, 21.577], [1.109, 5.84, 19.501], [4.45, 2.016, 14.224], [3.074, 9.809, 19.942], [1.125, 0.525, 21.577], [4.415, 10.159, 17.645], [6.386, 9.62, 22.056], [6.527, 8.471, 18.143], [2.897, 5.897, 12.609], [7.223, 1.131, 15.072], [2.211, 3.475, 12.853], [1.493, 7.677, 17.164], [5.341, 0.495, 15.658], [2.443, 9.041, 14.981], [8.511, 10.12, 15.775], [7.581, 5.26, 16.185], [9.71, 0.932, 16.516], [4.628, 4.83, 15.772], [9.616, 8.458, 16.197], [0.608, 8.379, 14.911], [2.729, 2.742, 14.477], [4.526, 4.554, 13.928], [1.005, 6.346, 14.98], [6.124, 3.887, 16.29], [4.901, 7.765, 15.41], [10.002, 7.135, 19.217], [4.712, 9.741, 14.27], [8.696, 3.514, 15.572]]}, "structure_after_r2SCAN": {"cell_angstrom": [10.5, 10.5, 29.0], "elements": "O O Si O O O O Si O O O Si O O O Si O Si Si O O O O O O O Si O Si Si O O O Si O O Si O Si O Si O O O O Si O O Si O Si O O O O Si O O Si O O Si Si O O Si Si O Si Si O O O O Hf O O O O O O O O O Hf Hf O Hf Hf O O Hf O Hf O O O Hf O Hf Hf O O O O O O Hf Hf O O O Hf Hf O O Hf O Hf O O Hf O O O Hf O O O O Hf Hf O Hf O O O Hf O O O O Hf Hf Sc O O O Sc O Sc Sc O Al O Sc Al O O O Sc O O O", "tags": "10001001100001100100101100100110101011111001100111110011100001001111001122121112221222121112211211212121222122111212121122221221111222112111212111111111111111111111", "positions_angstrom": [[6.264, 9.132, 10.078], [10.329, 9.98, 5.631], [3.38, 1.358, 6.334], [6.757, 5.049, 8.528], [0.912, 9.299, 10.05], [6.169, 8.656, 5.831], [4.841, 9.188, 8.013], [3.325, 8.932, 13.52], [3.486, 6.052, 15.567], [3.032, 5.545, 5.406], [8.821, 7.913, 5.707], [7.364, 7.682, 6.374], [7.902, 3.769, 6.559], [7.843, 7.064, 10.271], [2.583, 2.35, 10.238], [0.332, 0.782, 6.45], [10.494, 8.426, 7.739], [3.952, 2.094, 9.394], [10.331, 9.633, 8.829], [9.469, 2.91, 8.555], [9.362, 1.71, 13.231], [4.723, 3.605, 9.155], [1.538, 4.802, 17.061], [4.679, 0.702, 9.934], [10.488, 4.592, 6.851], [1.016, 7.548, 5.44], [9.973, 3.874, 9.788], [3.54, 8.05, 6.068], [9.413, 3.357, 6.995], [1.905, 5.965, 15.923], [6.158, 5.198, 10.937], [0.295, 0.471, 8.053], [0.148, 3.183, 11.046], [10.304, 8.426, 6.109], [3.208, 3.396, 15.61], [1.853, 0.997, 6.014], [2.119, 8.736, 11.003], [3.556, 5.251, 11.006], [1.55, 2.501, 11.469], [4.742, 1.896, 17.313], [0.263, 0.853, 13.377], [9.912, 2.078, 6.127], [6.963, 6.157, 6.071], [6.947, 3.036, 13.232], [0.696, 4.829, 9.285], [3.625, 4.202, 6.172], [1.872, 6.428, 7.572], [2.665, 9.688, 12.263], [7.596, 8.446, 9.456], [3.522, 8.717, 10.139], [4.817, 4.34, 10.628], [10.186, 9.832, 13.585], [3.558, 1.579, 7.941], [3.666, 2.724, 5.483], [4.956, 2.993, 11.567], [4.777, 9.605, 9.57], [4.019, 7.45, 13.253], [4.324, 0.111, 5.867], [2.386, 6.914, 6.088], [5.187, 4.408, 6.54], [7.48, 7.823, 7.974], [7.385, 5.53, 9.956], [4.714, 9.126, 6.412], [2.556, 3.998, 7.396], [1.646, 7.423, 11.922], [8.087, 2.226, 14.065], [5.313, 3.069, 13.138], [1.006, 1.056, 11.941], [6.7, 4.818, 6.917], [1.29, 4.928, 7.807], [8.699, 4.68, 10.322], [8.829, 9.526, 9.462], [6.488, 5.486, 23.007], [1.238, 8.24, 21.247], [2.953, 3.106, 17.633], [1.23, 5.512, 21.055], [10.088, 4.482, 19.424], [1.166, 2.169, 17.423], [8.004, 6.64, 17.143], [4.742, 8.242, 21.235], [4.741, 0.267, 21.05], [6.489, 0.236, 23.003], [4.833, 7.398, 17.356], [2.986, 5.488, 23.001], [9.991, 9.36, 21.544], [8.236, 1.523, 22.64], [6.385, 1.603, 19.35], [8.237, 6.772, 22.637], [1.088, 0.686, 18.948], [2.95, 1.602, 19.113], [7.741, 1.574, 17.295], [4.738, 1.525, 22.634], [4.737, 2.991, 21.244], [4.682, 0.516, 18.926], [4.653, 4.555, 17.485], [9.988, 7.925, 23.072], [2.963, 6.912, 19.077], [8.126, 0.42, 18.953], [6.486, 7.927, 23.059], [4.773, 5.891, 18.974], [4.738, 6.777, 22.628], [6.105, 6.012, 15.168], [6.486, 2.677, 23.068], [6.579, 8.948, 15.701], [1.234, 2.988, 21.244], [9.985, 5.483, 23.007], [8.244, 8.237, 21.246], [10.218, 8.464, 17.545], [9.983, 4.107, 21.537], [9.985, 2.675, 23.064], [8.295, 4.096, 17.511], [6.484, 4.372, 19.389], [8.34, 5.585, 18.918], [2.985, 4.108, 21.537], [10.011, 9.66, 19.395], [2.991, 7.926, 23.058], [3.054, 8.517, 17.744], [9.991, 0.234, 23.016], [9.659, 2.366, 16.893], [2.865, 4.332, 19.362], [2.986, 2.676, 23.064], [2.991, 9.359, 21.533], [8.244, 0.261, 21.059], [4.739, 5.512, 21.051], [8.394, 9.427, 17.476], [1.236, 1.523, 22.636], [2.992, 0.235, 23.001], [1.399, 1.384, 14.423], [6.57, 6.847, 19.222], [6.433, 9.55, 19.244], [6.399, 3.036, 17.822], [6.488, 4.108, 21.538], [8.234, 2.984, 21.244], [1.235, 6.774, 22.636], [9.763, 1.642, 18.89], [1.334, 9.703, 17.572], [8.235, 5.511, 21.055], [1.228, 5.681, 18.96], [4.521, 1.856, 13.949], [3.15, 9.554, 19.428], [1.234, 0.265, 21.055], [4.447, 9.919, 17.156], [6.495, 9.36, 21.533], [6.726, 8.184, 17.664], [2.888, 5.785, 12.708], [7.289, 0.911, 14.657], [2.217, 3.346, 12.72], [1.5, 7.222, 16.96], [5.409, 0.434, 15.445], [2.229, 8.682, 14.704], [8.595, 9.838, 15.249], [7.703, 4.995, 15.722], [9.774, 0.68, 16.0], [4.714, 4.64, 15.51], [9.802, 8.178, 15.565], [0.554, 8.021, 13.976], [2.758, 2.46, 14.19], [4.61, 4.445, 13.671], [1.14, 6.023, 14.503], [6.233, 3.619, 15.836], [5.065, 7.594, 15.086], [10.062, 6.922, 18.815], [4.566, 9.654, 14.248], [8.806, 3.278, 15.128]]}, "run_times": ["melt and quench of 2 cells with the learned potential PET-MAD, 64 runs (164 atoms): 2,057 to 5,938 s each on 4 vCPUs (AMD EPYC, Intel Xeon).", "r²SCAN relaxation, 128 runs (164 atoms): 103 to 852 s each on 16 vCPUs (AMD EPYC, Intel Xeon).", "HSE06 single point, 4 runs (164 atoms): 403 to 654 s each on 16 vCPUs (AMD EPYC)."]}